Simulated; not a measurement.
{"formula": "C4H14N16O2", "space_group": "P-1", "property": "spin–orbit splittings at the band edges", "method": {"name": "r²SCAN with spin–orbit coupling", "program": "dft", "known_error": "In our tests on 11 semiconductors with no atom heavier than tellurium, r²SCAN's split-off energies were typically 5% under the measured ones (in Carrier and Wei, arXiv:cond-mat/0403409), while its gaps are usually too narrow, and its spin splittings have had only one test against measurement (Sakano et al., arXiv:1205.3005)."}, "notes": ["The bands, and so the gap, were made self-consistent with spin–orbit coupling, with no atom moved.", "The crystal has an inversion, which with time reversal keeps every level twofold, so no band's spins are split.", "Coordinates of k are in the reciprocal axes of the conventional cell.", "The remaining notes are on the crystal's structure and ground state.", "In a crystal of molecules, the gap in r²SCAN+rVV10 was typically 35 to 45% narrower than by G₀W₀ in our tests."], "caution": "The crystal's structure or ground state is in some doubt; see the notes after the results.", "values": {"r²SCAN_gap_without_the_coupling_eV": 3.58, "r²SCAN_gap_with_the_coupling_eV": 3.58, "valence_top_at": "Γ", "conduction_bottom_at": "zone-boundary point k = (0, 0, 0.5)", "valence_spin_splitting_meV": 0, "valence_spin_splitting_coefficient_α_eV_Å": 0, "conduction_spin_splitting_meV": 0, "conduction_spin_splitting_coefficient_α_eV_Å": 0}, "structure": {"cell": {"a": 3.484, "b": 8.163, "c": 11.191, "alpha": 102.34, "beta": 98, "gamma": 87.76}, "sites": [["C", "2i", 0.0375, 0.0779, 0.044], ["C", "2i", 0.4481, 0.252, 0.706], ["H", "2i", 0.0851, 0.7677, 0.5021], ["H", "2i", 0.2493, 0.0344, 0.7368], ["H", "2i", 0.3367, 0.2865, 0.8841], ["H", "2i", 0.3118, 0.5549, 0.3481], ["H", "2i", 0.3942, 0.022, 0.5922], ["H", "2i", 0.5369, 0.459, 0.843], ["H", "2i", 0.5173, 0.7131, 0.5609], ["O", "2i", 0.0592, 0.3416, 0.3153], ["N", "2i", -0.031, 0.1035, 0.1619], ["N", "2i", 0.0796, 0.2619, 0.2051], ["N", "2i", 0.1807, 0.2126, 0.0175], ["N", "2i", 0.2072, 0.3302, 0.1207], ["N", "2i", 0.4249, 0.3411, 0.8183], ["N", "2i", 0.3717, 0.7678, 0.4935], ["N", "2i", 0.335, 0.0933, 0.6735], ["N", "2i", 0.431, 0.672, 0.3774]], "relaxed_in": "r²SCAN+rVV10", "starting_structure": "a calculated one from the Materials Cloud three-dimensional crystals database, as copied in the data set Massive Atomic Diversity"}, "ground_state": {"method": "r²SCAN+rVV10", "program": "dft", "energy_above_hull_meV_per_atom": 263, "magnetic_order": "none"}, "notes_on_the_results": {"notes": ["Without the coupling, neither edge is a threefold level that lies clear of the other bands, so no split-off energy is given.", "The remaining notes are on the crystal's structure and ground state.", "The crystal's relaxation moved far from the starting structure."]}, "run_times": {"this_property": ["r²SCAN single point, 2 runs (36 atoms): 5 s (36 k-points) and 8 s (132 k-points) on 16 vCPUs.", "r²SCAN single point with band energies, 2 runs (36 atoms, 36 k-points): 6 s (bands at 37 k-points) and 7 s (bands at 140 k-points) on 16 vCPUs.", "r²SCAN+SOC single point with band energies (36 atoms, 36 k-points, with a search for the band edges over many further k-points): 62 s on 16 vCPUs (Intel Xeon).", "Together these used 23 vCPU-minutes."]}}